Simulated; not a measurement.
{"material": "amorphous SiO₂/largely crystalline HfO₂ with an oxide layer of 50% Ge and 50% Mo", "family": "dipole layers between amorphous silica and largely crystalline hafnia", "design": {"dopant": "Mo", "codopant": "Ge", "share": 50}, "added_cations_1e14_per_cm2": {"Ge": 3.63, "Mo": 3.63}, "method": "Learned potentials made this structure. NEP89 quenched the two films, and PET-MAD relaxed them, and then, with every mass set to 25 u, melted the middle of the stack at 5000 K, held it at 3200 K for 4.5 ps, cooled it to 1400 K in 9 ps and then to 100 K, and relaxed it. r²SCAN at 500 eV (PAW, Γ point, dipole correction) then relaxed it for up to 12 steps, towards 0.12 eV/Å. Atoms tagged 0 stayed where the potentials put them, and those tagged 2 moved as one body. The undoped stacks' and crystalline oxides' values were calculated beforehand in the DFT code, with the same PAW files. A threshold shift is the vacuum step of a blank, which is the same stack with a layer of HfO₂, less this stack's.", "check_against_measurements": "This method missed its check: for six elements, differences between mean shifts were 0.32 V off, where 0.25 was allowed and predicting no change gives 0.44. That supports a large change's direction, and not its size. The other quantities are unchecked. No measured shift was compared for Ge. No measured shift was compared for Mo.", "limits": "There is no silicon channel, gate metal or fixed charge, and the layer was put at the interface by hand. The potentials have no explicit long-range electrostatics. PET-MAD's energies favour large dipoles more than r²SCAN's do, so it probably exaggerates differences between layers. The slab's free faces can set its gap. The melt's height is fixed by an assumed volume for each oxide, which the added thickness mostly repeats.", "note": "This is one small glass. Its step scatters from glass to glass by 0.6 to 1.2 V, depending on the layer, so only the mean of many is a prediction. A state's shares are as the DFT code divides it among the atoms, and another division would give other shares.", "zero_of_the_shifts": "The blank only adds HfO₂ to HfO₂, which should shift nothing, yet its vacuum step lies 0.26 ± 0.05 V from that of the stack with no layer, for an unknown cause. So the zero of these shifts is unsure by about that much, and those from the blank were mostly more negative than the measured ones.", "threshold_shift_of_all_cells_V": {"mean": -0.362, "standard_error": 0.067, "cells": 127, "mean_from_the_stack_with_no_layer": -0.097}, "r2SCAN": {"vacuum_step_hafnia_less_silica_eV": -1.391, "slab_gap_eV": 2.047, "highest_filled_state_shares": {"O": 0.94, "Si": 0.0, "Hf": 0.06, "Ge": 0.0, "Mo": 0.0}, "lowest_empty_state_shares": {"O": 0.4, "Si": 0.01, "Hf": 0.01, "Ge": 0.02, "Mo": 0.57}, "threshold_shift_V": 0.475, "largest_force_left_eV_per_angstrom": 0.096, "dopants": {"Ge": {"effective_coordination_number": 4.15, "oxygen_bond_angstrom": 1.761, "share_of_its_oxygens_on_Si": 0.41, "share_of_its_oxygens_on_Hf": 0.29}, "Mo": {"effective_coordination_number": 4.08, "oxygen_bond_angstrom": 1.804, "share_of_its_oxygens_on_Si": 0.06, "share_of_its_oxygens_on_Hf": 0.44}}, "Si_O_Si_bridges": 44, "oxygens_on_one_Si": 8, "O_O_bonds": 0}, "structure_from_the_learned_potentials": {"cell_angstrom": [10.5, 10.5, 31.0], "elements": "O O O O O O O O O O Si O O Si O Si O Si Si Si O O Si O Si Si O O O O O O O O O Si Si Si Si O O O O Si Si Si Si O O O O O O Si O Si Si Si O Si Si O O O Si O O O O O O O O O Hf O O Hf O O O O Hf Hf O Hf Hf O O O O O O O Hf Hf Hf O O O Hf O O O O Hf O O O O O Hf Hf O O O O Hf O O O Hf Hf O O Hf Hf O O O Hf O Hf O O Hf Hf O Hf O Hf O O O O O O Ge Ge O Ge O O O Mo Ge O O O O Mo O O O O O O O O Mo Mo O", "tags": "1111110101100110011011001100011111101000000011001010110101000101010000002122121222221111211211111221122111122212122222112121221122222111112122111111111111111111111111111111", "positions_angstrom": [[2.512, 5.672, 12.476], [4.649, 6.569, 13.797], [9.718, 9.566, 11.355], [1.344, 0.472, 10.426], [0.226, 5.068, 11.029], [9.746, 7.893, 13.471], [4.453, 9.65, 7.232], [8.474, 1.921, 13.069], [8.537, 1.467, 6.783], [8.868, 6.918, 11.235], [4.14, 5.635, 12.58], [7.376, 3.233, 5.47], [0.946, 4.693, 7.472], [3.526, 2.788, 12.909], [5.751, 0.117, 11.101], [6.876, 3.673, 9.394], [5.668, 2.308, 6.995], [5.311, 0.169, 12.682], [1.328, 2.084, 10.719], [7.638, 4.477, 6.511], [7.824, 4.53, 10.484], [6.948, 2.121, 9.877], [7.037, 1.801, 6.255], [3.736, 7.984, 9.291], [9.991, 2.401, 12.919], [10.422, 10.253, 10.028], [4.227, 7.091, 6.884], [0.634, 2.072, 7.063], [2.06, 8.692, 7.365], [0.953, 7.488, 11.435], [4.535, 4.055, 12.669], [2.734, 5.841, 9.939], [6.47, 0.507, 13.742], [2.799, 3.134, 14.329], [6.926, 7.951, 13.929], [10.15, 5.696, 7.496], [9.949, 7.993, 11.852], [1.544, 3.213, 7.801], [5.978, 0.838, 9.642], [6.539, 0.26, 5.878], [0.088, 8.867, 9.198], [5.784, 6.479, 8.861], [7.687, 3.846, 8.009], [4.573, 2.698, 8.121], [5.325, 8.004, 14.129], [4.3, 6.547, 9.789], [0.469, 8.68, 7.616], [9.09, 5.178, 6.37], [4.871, 6.301, 11.274], [5.279, 3.87, 9.036], [4.745, 9.207, 13.181], [10.352, 9.984, 6.84], [2.44, 2.663, 11.719], [7.896, 1.009, 14.279], [9.738, 0.863, 8.97], [1.589, 5.994, 11.165], [5.798, 6.813, 7.253], [9.184, 5.495, 10.515], [4.536, 1.378, 9.077], [9.944, 0.983, 7.37], [3.575, 8.362, 7.702], [8.535, 7.963, 16.239], [6.461, 5.6, 6.424], [10.346, 2.285, 11.354], [6.073, 9.755, 7.095], [8.752, 10.16, 14.53], [9.519, 5.755, 8.989], [6.605, 8.215, 6.943], [3.15, 3.108, 7.46], [6.627, 10.364, 8.511], [1.504, 2.949, 9.389], [10.481, 7.232, 7.098], [4.659, 1.342, 23.712], [7.979, 3.714, 17.526], [1.157, 8.063, 25.102], [1.154, 9.317, 23.519], [8.211, 5.479, 15.377], [6.405, 5.478, 24.002], [6.269, 2.714, 21.649], [1.159, 6.591, 23.714], [6.405, 4.104, 25.472], [8.153, 9.319, 23.519], [9.906, 5.48, 24.002], [4.658, 2.811, 25.104], [4.685, 10.472, 20.077], [1.174, 3.751, 21.48], [9.743, 1.271, 20.282], [9.958, 5.225, 21.853], [8.156, 6.594, 23.712], [9.942, 7.865, 21.49], [8.634, 0.036, 17.136], [1.159, 4.065, 23.522], [6.424, 7.885, 21.341], [6.562, 10.423, 21.831], [0.973, 3.242, 18.16], [1.373, 8.804, 21.478], [2.995, 1.145, 20.15], [2.908, 1.664, 25.53], [2.906, 4.104, 25.48], [1.091, 2.048, 20.004], [8.068, 3.818, 21.476], [9.902, 1.665, 25.529], [2.908, 6.915, 25.53], [6.284, 5.267, 21.794], [4.646, 2.495, 19.736], [6.431, 6.394, 19.909], [1.214, 7.327, 19.787], [6.406, 9.355, 25.477], [8.157, 1.347, 23.703], [4.656, 6.593, 23.71], [2.795, 10.446, 21.871], [9.904, 0.229, 24.003], [4.577, 3.939, 21.434], [6.405, 6.912, 25.529], [9.906, 6.915, 25.528], [4.662, 9.318, 23.517], [4.653, 4.066, 23.521], [2.906, 0.229, 24.002], [9.798, 1.975, 18.172], [2.949, 2.595, 21.556], [1.155, 1.342, 23.719], [4.708, 9.003, 21.438], [4.658, 8.063, 25.102], [9.936, 10.405, 21.793], [2.907, 9.356, 25.471], [8.156, 2.813, 25.098], [6.368, 1.252, 20.143], [0.73, 3.486, 16.245], [8.156, 4.071, 23.516], [6.411, 1.662, 25.527], [8.155, 8.063, 25.103], [9.905, 4.106, 25.473], [6.409, 0.226, 24.001], [2.854, 5.057, 21.873], [4.966, 8.215, 15.736], [9.913, 6.291, 20.057], [8.233, 9.014, 21.351], [4.253, 10.251, 17.547], [1.156, 2.814, 25.106], [0.622, 4.563, 19.673], [2.907, 5.476, 24.007], [9.901, 9.356, 25.474], [8.258, 7.718, 19.522], [2.781, 2.25, 18.196], [4.864, 7.873, 19.199], [6.61, 8.985, 17.735], [8.094, 5.202, 19.997], [1.086, 3.072, 14.633], [1.431, 8.502, 18.513], [1.715, 9.882, 19.632], [8.126, 1.914, 17.332], [9.691, 5.942, 17.887], [4.906, 4.941, 19.558], [3.096, 7.9, 21.603], [8.166, 5.427, 17.064], [8.484, 8.45, 14.521], [8.276, 10.263, 19.736], [2.678, 4.725, 17.884], [6.7, 6.221, 17.801], [4.248, 1.356, 12.908], [8.395, 8.98, 17.829], [8.105, 2.356, 20.098], [5.032, 3.715, 16.836], [0.494, 1.53, 13.925], [2.738, 8.1, 17.437], [6.676, 1.435, 18.164], [9.873, 2.694, 21.756], [7.903, 1.947, 15.586], [10.317, 8.784, 17.983], [4.597, 8.621, 17.519], [4.094, 3.754, 18.218], [10.42, 3.871, 13.539]]}, "structure_after_r2SCAN": {"cell_angstrom": [10.5, 10.5, 31.0], "elements": "O O O O O O O O O O Si O O Si O Si O Si Si Si O O Si O Si Si O O O O O O O O O Si Si Si Si O O O O Si Si Si Si O O O O O O Si O Si Si Si O Si Si O O O Si O O O O O O O O O Hf O O Hf O O O O Hf Hf O Hf Hf O O O O O O O Hf Hf Hf O O O Hf O O O O Hf O O O O O Hf Hf O O O O Hf O O O Hf Hf O O Hf Hf O O O Hf O Hf O O Hf Hf O Hf O Hf O O O O O O Ge Ge O Ge O O O Mo Ge O O O O Mo O O O O O O O O Mo Mo O", "tags": "1111110101100110011011001100011111101000000011001010110101000101010000002122121222221111211211111221122111122212122222112121221122222111112122111111111111111111111111111111", "positions_angstrom": [[2.525, 5.671, 12.454], [4.679, 6.55, 13.772], [9.72, 9.561, 11.345], [1.332, 0.476, 10.433], [0.239, 5.068, 11.017], [9.798, 7.901, 13.445], [4.453, 9.65, 7.232], [8.408, 1.946, 12.988], [8.537, 1.467, 6.783], [8.888, 6.92, 11.224], [4.152, 5.61, 12.562], [7.376, 3.233, 5.47], [0.946, 4.693, 7.472], [3.495, 2.77, 12.902], [5.762, 0.129, 11.103], [6.876, 3.673, 9.394], [5.668, 2.308, 6.995], [5.29, 0.167, 12.671], [1.306, 2.089, 10.714], [7.638, 4.477, 6.511], [7.828, 4.528, 10.486], [6.949, 2.12, 9.866], [7.037, 1.801, 6.255], [3.736, 7.984, 9.291], [9.929, 2.43, 12.877], [10.419, 10.253, 10.022], [4.227, 7.091, 6.884], [0.634, 2.072, 7.063], [2.06, 8.692, 7.365], [0.979, 7.487, 11.407], [4.526, 4.024, 12.67], [2.742, 5.831, 9.913], [6.413, 0.539, 13.762], [2.749, 3.116, 14.309], [6.962, 7.94, 13.855], [10.15, 5.696, 7.496], [9.977, 7.991, 11.823], [1.544, 3.213, 7.801], [5.978, 0.838, 9.642], [6.539, 0.26, 5.878], [0.088, 8.867, 9.198], [5.784, 6.479, 8.861], [7.687, 3.846, 8.009], [4.573, 2.698, 8.121], [5.362, 7.988, 14.07], [4.302, 6.541, 9.776], [0.469, 8.68, 7.616], [9.09, 5.178, 6.37], [4.875, 6.269, 11.253], [5.279, 3.87, 9.036], [4.763, 9.184, 13.135], [10.352, 9.984, 6.84], [2.406, 2.679, 11.718], [7.87, 1.037, 14.219], [9.738, 0.863, 8.97], [1.603, 5.988, 11.14], [5.798, 6.813, 7.253], [9.192, 5.489, 10.514], [4.536, 1.378, 9.077], [9.944, 0.983, 7.37], [3.575, 8.362, 7.702], [8.586, 8.004, 16.158], [6.461, 5.6, 6.424], [10.318, 2.303, 11.322], [6.073, 9.755, 7.095], [8.738, 10.186, 14.419], [9.519, 5.755, 8.989], [6.605, 8.215, 6.943], [3.15, 3.108, 7.46], [6.627, 10.364, 8.511], [1.504, 2.949, 9.389], [10.481, 7.232, 7.098], [4.736, 1.344, 23.616], [8.086, 3.74, 17.454], [1.234, 8.065, 25.006], [1.231, 9.319, 23.422], [8.284, 5.505, 15.302], [6.482, 5.48, 23.905], [6.339, 2.734, 21.556], [1.236, 6.593, 23.618], [6.482, 4.106, 25.376], [8.23, 9.321, 23.423], [9.983, 5.482, 23.905], [4.735, 2.813, 25.007], [4.762, 10.512, 20.004], [1.256, 3.759, 21.387], [9.818, 1.3, 20.2], [10.037, 5.24, 21.756], [8.233, 6.596, 23.615], [10.013, 7.88, 21.4], [8.673, 0.059, 17.043], [1.236, 4.067, 23.426], [6.494, 7.909, 21.249], [6.646, 10.44, 21.737], [1.047, 3.267, 18.072], [1.444, 8.827, 21.38], [3.07, 1.17, 20.033], [2.985, 1.666, 25.433], [2.983, 4.106, 25.384], [1.165, 2.074, 19.92], [8.148, 3.847, 21.38], [9.978, 1.667, 25.433], [2.985, 6.917, 25.433], [6.354, 5.286, 21.693], [4.722, 2.528, 19.619], [6.5, 6.429, 19.814], [1.282, 7.355, 19.677], [6.483, 9.357, 25.381], [8.234, 1.349, 23.607], [4.733, 6.595, 23.614], [2.857, 10.464, 21.765], [9.981, 0.231, 23.906], [4.652, 3.956, 21.338], [6.482, 6.914, 25.432], [9.983, 6.917, 25.431], [4.739, 9.32, 23.42], [4.73, 4.068, 23.424], [2.983, 0.231, 23.905], [9.87, 1.981, 18.092], [3.036, 2.605, 21.454], [1.232, 1.344, 23.622], [4.769, 9.021, 21.337], [4.735, 8.065, 25.005], [10.012, 10.42, 21.697], [2.984, 9.358, 25.374], [8.233, 2.815, 25.002], [6.443, 1.277, 20.057], [0.691, 3.557, 16.184], [8.233, 4.073, 23.42], [6.488, 1.664, 25.43], [8.232, 8.065, 25.006], [9.982, 4.108, 25.377], [6.486, 0.228, 23.905], [2.928, 5.063, 21.775], [5.038, 8.239, 15.674], [9.991, 6.314, 19.965], [8.306, 9.035, 21.258], [4.32, 10.284, 17.49], [1.233, 2.816, 25.01], [0.683, 4.583, 19.578], [2.984, 5.478, 23.91], [9.978, 9.358, 25.378], [8.332, 7.753, 19.435], [2.85, 2.277, 18.094], [4.915, 7.918, 19.133], [6.672, 9.0, 17.692], [8.167, 5.241, 19.909], [1.029, 3.112, 14.579], [1.496, 8.531, 18.409], [1.805, 9.909, 19.515], [8.205, 1.938, 17.257], [9.76, 6.009, 17.799], [4.963, 4.98, 19.453], [3.159, 7.922, 21.521], [8.243, 5.451, 16.988], [8.507, 8.475, 14.443], [8.349, 10.294, 19.645], [2.728, 4.734, 17.757], [6.772, 6.248, 17.713], [4.184, 1.32, 12.891], [8.457, 9.007, 17.747], [8.182, 2.389, 20.016], [5.118, 3.757, 16.752], [0.412, 1.57, 13.906], [2.812, 8.111, 17.352], [6.747, 1.471, 18.081], [9.95, 2.71, 21.672], [7.952, 1.981, 15.518], [10.385, 8.852, 17.904], [4.656, 8.653, 17.444], [4.164, 3.795, 18.123], [10.364, 3.905, 13.483]]}, "run_times": ["melt and quench of 2 cells with the learned potential PET-MAD, 64 runs (172 atoms): 2,213 to 8,244 s each on 4 vCPUs (AMD EPYC, Intel Xeon).", "r²SCAN relaxation, 128 runs (172 atoms): 115 to 1,035 s each on 16 vCPUs (AMD EPYC, Intel Xeon).", "HSE06 single point, 4 runs (172 atoms): 483 to 725 s each on 16 vCPUs (AMD EPYC, Intel Xeon)."]}